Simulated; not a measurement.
{"formula": "FeGaSbO6", "space_group": "C2/c", "property": "refractive index and optical absorption", "method": {"name": "r²SCAN+U by independent particles, moved to HSE06's gap, without excitons, local fields, phonons or spin–orbit coupling", "program": "dft", "known_error": "We have no test on magnets, and in our tests on 54 other crystals with direct gaps over 1.2 eV, it missed the refractive index measured below the gap by 3% on average."}, "notes": ["HSE06 can hold up moments and open a false gap in a compound that is really a metal, as many with one d electron or a mixed valence are.", "The onsets share the error of HSE06's gap. In our tests on 44 magnetic insulators of 3d metals, HSE06 missed the measured gap, mostly an edge of absorption, by 0.7 eV on average, and was usually too wide.", "Coordinates of k are in the reciprocal axes of the conventional cell.", "The remaining notes are on the crystal's structure and ground state.", "In our tests on oxides, the gap in r²SCAN with a U missed measured ones by 0.5 eV on average, and was about as often too wide as too narrow.", "r²SCAN+U can choose the wrong magnetic order, or give one to a crystal that really has none."], "caution": "Some of these results are doubtful; see the notes after them.", "structure": {"cell": {"a": 5.164, "b": 8.762, "c": 8.552, "beta": 94.08}, "sites": [["Fe", "4a", 0, 0, 0], ["Ga", "4e", 0, 0.3281, 0.25], ["Sb", "4e", 0, 0.672, 0.25], ["O", "8f", 0.1356, 0.4998, 0.1171], ["O", "8f", 0.1625, 0.1663, 0.1312], ["O", "8f", 0.1655, 0.1657, 0.6324]], "relaxed_in": "r²SCAN+U (U = 2.5 eV on Fe)", "starting_structure": "a calculated one from the Alexandria database"}, "values": {"refractive_index_at_long_wavelengths": 2.43, "electronic_permittivity": 5.93, "refractive_index_at_589_nm": 3.29, "refractive_index_at_589_nm_by_polarisation": {"at 31° from a": 2.22, "along b": 2.52, "at 35° from c": 4.66}, "birefringence_at_long_wavelengths": 0.917, "birefringence_at_589_nm": 2.441, "abbe_number": null, "onset_of_direct_absorption_at_1_per_μm_eV": 1.85, "onset_above_band_gap_eV": 0.24, "onset_of_direct_absorption_at_10_per_μm_eV": 1.97, "direct_absorption_at_589_nm_per_μm": 23, "efficiency_of_an_ideal_solar_cell_0.5_μm_thick_by_direct_absorption_percent": 22.2}, "ground_state": {"method": "r²SCAN+U", "program": "dft", "energy_above_hull_meV_per_atom": 178, "magnetic_order": "ferrimagnetic"}, "notes_on_the_results": {"notes": ["Every transition is moved up by 1.14 eV, which makes the least direct gap 1.81 eV, as in HSE06. The band gap in HSE06 is 1.62 eV, and without phonons nothing is absorbed between the two.", "The transition across r²SCAN+U's least direct gap, at a point near k = (0.2, 0.02, 0.28), is weak: its Kane energy 2|p|²/m is 0.04 eV, as a mean over polarisations. No transition at that point up to 3.0 eV higher has a mean Kane energy of 1 eV.", "Some polarisation reaches 1 per μm at 1.83 eV, and at 1.96 eV all of them do, a spread of 0.13 eV. The first polarisation lies at 19° from c and the last at 20° from a, 85° apart.", "Up to 9 eV, the mean ε₂, smoothed by 0.1 eV, has peaks of 7.9 at 2.5 eV, 2.3 at 4.2 eV, 3.4 at 5.2 eV and 2.9 at 7.0 eV.", "Light of 589 nm lies above the direct gap, so the index there is the real part of a complex one, which we haven't tested and which can change fast with the wavelength. The mean index doesn't rise from 656 nm to 486, where it is 3.35 and 2.57, so it has no Abbe number.", "Sunlight (AM1.5G) offers 25.0 mA/cm² above the band gap of 1.62 eV, of which a film 500 nm thick on a mirror, with no reflection at its front, absorbs 18.4 by direct transitions. With only the radiative loss of a perfect absorber with that gap, a film's efficiency would be 22.2%. That is as uncertain as the absorption near the edge.", "The shift exceeds the gap that it corrects, so the strength of the absorption near the edge is uncertain. Where that absorption is strong, the index is uncertain too, even at long wavelengths. In a magnet one shift for all transitions is crude, and those within an ion's own shell, which colour many such crystals, are missing. If p, d or f levels of Sb form a band edge, spin–orbit coupling mixes them, which can brighten a weak or forbidden transition, though not one that parity forbids, and can shrink the spread between polarisations.", "The remaining notes are on the crystal's structure and ground state.", "The crystal's relaxation began in space group P-31c with 18 atoms in the primitive cell, and didn't keep that symmetry."]}, "run_times": {"this_property": ["HSE06 single point with band energies (18 atoms, 48 k-points, bands at 7 k-points, spin-polarised): 2.2 min on 16 vCPUs (Intel Xeon).", "r²SCAN+U single point with independent-particle optics (18 atoms, 196 k-points, 98-point k-mesh for the optics, 137 bands, k·p interpolation between the k-points, spin-polarised): 71 s on 16 vCPUs (AMD EPYC).", "r²SCAN+U single point with independent-particle optics (18 atoms, 196 k-points, 1 k-point for the optics, 33 empty bands, spin-polarised): 53 s on 16 vCPUs (AMD EPYC).", "Together these used 68 vCPU-minutes."]}}